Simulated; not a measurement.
{"formula": "Sr2MgZn6", "space_group": "P-3m1", "property": "Bader charges", "method": {"name": "r²SCAN, with Bader's analysis of the density", "program": "our DFT code", "known_error": "In our tests on over 100 crystals, our DFT code's and VASP's mean charges of an element differed by 0.01 e in the median, and by about 0.3 e at most, in perchlorates, where our DFT code's match a calculation with all the electrons."}, "notes": ["A Bader charge is not an oxidation state: in a salt it's usually smaller, and in an alloy it also counts how the atoms share the space.", "Our own script averages the atoms' charges, and gives any maximum of the density on a bond between two like atoms of a non-metal or metalloid to those atoms.", "Electrons between the atoms, as in an electride, count as an atom's unless the density has a maximum there."], "structure": {"cell": {"a": 6.015, "c": 6.164}, "sites": [["Sr", "2d", "1/3", "2/3", 0.1469], ["Mg", "1a", 0, 0, 0], ["Zn", "6i", 0.1816, 0.8184, 0.6442]], "relaxed_in": "r²SCAN", "starting_structure": "a calculated one from the Alexandria database"}, "values": {"mean_charges_e": {"Sr": 1.29, "Mg": 1.16, "Zn": -0.62}, "mean_basin_volumes_Å3": {"Sr": 20.0, "Mg": 10.8, "Zn": 23.7}}, "ground_state": {"method": "r²SCAN", "program": "our DFT code", "energy_above_hull_meV_per_atom": 74, "magnetic_order": "none"}, "run_times": {"this_property": ["Our DFT code, r²SCAN single point with Bader charges (9 atoms, 486 k-points): 17 s on 4 vCPUs (AMD EPYC)."]}}